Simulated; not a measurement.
{"formula": "PdS2", "space_group": "Pbca", "property": "relaxed structure and ground state", "method": {"name": "optB88-vdW", "program": "VASP 6.6.1", "in_general": "The crystal is relaxed with density functional theory in VASP, a plane-wave PAW code, using optB88-vdW, a nonlocal van der Waals functional, with spin. DFT starts from a learned potential's guess (PET-MAD or PET-OMat) where that lies near the starting structure, and from the starting structure too where the guess goes far. A few collinear magnetic orders are tried wherever a moment survives, and the relaxation keeps the starting symmetry unless such an order lowers it. All this is at 0 K, for perfectly ordered crystals, without zero-point energy, spin–orbit coupling or a Hubbard U. VASP gives the energies, forces and stresses, and our own optimiser moves the atoms and the cell, with the stress corrected for the finite cutoff."}, "structure": {"cell": {"a": 5.531, "b": 5.615, "c": 7.612}, "sites": [["Pd", "4a", 0, 0, 0], ["S", "8c", 0.1049, 0.1105, 0.4164]], "relaxed_in": "optB88-vdW", "starting_structure": "a measured one from the Crystallography Open Database", "before_relaxation": {"space_group": "Pbca", "cell": {"a": 5.46, "b": 5.541, "c": 7.531}, "sites": [["Pd", "4a", 0, 0, 0], ["S", "8c", 0.107, 0.112, 0.425]]}}, "values": {"volume_Å3_per_atom": 19.7, "density_g_per_cm3": 4.79, "formation_energy_eV_per_atom": -0.317, "band_gap_eV": 0.0, "magnetic_order": "none"}, "measured": ["Measured at an unlisted temperature: a = 5.460 Å, b = 5.541 Å and c = 7.531 Å (Grønvold and Røst, Acta Crystallographica 10, 329, 1957; COD 2310589). The relaxed volume is 3.8% larger. In the measured cell, the relaxed fractional coordinates put every atom within 0.07 Å of its measured place."], "notes_on_the_results": {"notes": ["Relaxed PdS₂: space group Pbca, 12 atoms in the primitive cell, 19.70 Å³ per atom, 4.79 g/cm³", "Neighbours: Pd has 6 S (2 at 2.35, 2 at 2.36 and 2 at 3.28 Å) [PdS₄ square, angles 87 to 93°; 4 more S at 3.46 to 3.53 Å]. S has 1 S at 2.12 Å and 3 Pd (1 at 2.35, 1 at 2.36 and 1 at 3.28 Å). The shortest Pd–Pd distance is 3.94 Å.", "The strongest bonds, judged by their lengths, form layers, and the shortest contact between those is Pd–S at 3.28 Å.", "Formation energy: −0.317 eV per atom, from fcc Pd (space group Fm-3m, ferromagnetic in optB88-vdW, unlike the real metal) and orthorhombic S₈ (space group Fddd).", "Magnetism: no moments survive from a start with parallel spins.", "Band gap (optB88-vdW): none, or under 0.05 eV, as the valence and conduction bands touch or nearly do. They are at most 0.02 eV apart, and the search goes no further. The density of states at the Fermi level, averaged over about 0.1 eV, is 0.04 per eV per atom."]}, "run_times": {"this_calculation": ["VASP, optB88-vdW single point, 2 runs (12 atoms): 61 s (24 k-points, spin-polarised, light settings) and 1.8 min (128 k-points) on 16 vCPUs (Intel Xeon).", "The learned potential PET-OMat, finite-difference Hessian to precondition DFT's relaxation, 2 runs (12 atoms): 10 s each on 4 vCPUs (AMD EPYC).", "VASP, optB88-vdW relaxation, 2 runs (12 atoms): 3.3 min (36 k-points, 5 steps) and 3.5 min (96 k-points, 3 steps) on 16 vCPUs.", "VASP, optB88-vdW single point with band energies (12 atoms, 96 k-points, bands at 507 k-points): 10 min on 16 vCPUs (AMD EPYC).", "Together these used 5.3 vCPU-hours."]}}